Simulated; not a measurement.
{"formula": "WS2", "space_group": "P6_3/mmc", "property": "a dopant's or impurity's charge states, levels and formation energy", "of": {"defect": "Ni on W's site"}, "series": ["Guests on W's site in WS2 (P6_3/mmc)", "Ni on W's site in different crystals"], "results": {"r²SCAN+rVV10": {"method": {"name": "r²SCAN+rVV10 supercell at one k-point, searched from several starting structures in PBEsol, corrected for its size, and set against HSE06's band edges, with the energies of the states that are stable or nearly so from a larger supercell of 114 atoms at four k-points", "program": "VASP 6.6.1 for the supercells and the alignment of the band edges, and our DFT code for the host's permittivities, gap in HSE06 and competing phases, with our own scripts for the search, the relaxations and the size correction", "known_error": "As it's run here, against 45 measured levels of 3d metals on a site (19 in Si or Ge), this method was 0.21 eV off on average, or 17% of the gap (101% at worst), and mostly too high, where guessing mid-gap is 24% off. Any that it didn't find in the gap (8) count as at its edge. That missed our pass mark, since it often mistook the change from one guest to another. As it's run here, 30 levels of 3d metals were 0.19 eV from measured ones on average, or 22% of their mean depth, and mostly too high. Any that it didn't find in the gap (1) count as at its edge. The tests of the method as it's run here weren't blind: the calculation, and our rules for which values count, were refined after results on those cases had been seen, though nothing was fitted to them. With earlier builds and no larger supercell, a blind test passed our mark on 28 levels of Ti to Cu, nearly all in tetrahedral semiconductors, whose depths were 0.18 eV from measured ones on average (21% of the mean depth), though both in gaps of over 3.5 eV were 0.8 eV too high. Formation energies were checked only for 8 interstitial 3d metals in Si, and were 0.43 eV (16%) from measured ones on average, and mostly too low.", "formation_energies": "They are VASP's, all shifted by under 0.01 eV, which is our DFT code's difference from it on single points at a charge of −1, each with its own elements. That is because VASP's PAW files here are lighter."}, "values": {"host_band_gap_in_HSE06_eV": 1.58, "stable_charges": [1, 0, -1, -2], "transition_levels": [{"charges": "+1/0", "above_valence_band_eV": 0.07, "below_conduction_band_eV": 1.51}, {"charges": "0/-1", "above_valence_band_eV": 0.65, "below_conduction_band_eV": 0.93}, {"charges": "-1/-2", "above_valence_band_eV": 1.2, "below_conduction_band_eV": 0.38}], "formation_energy_with_fermi_level_at_valence_band_top_eV": {"+2": 3.71, "+1": 3.06, "0": 3.12, "-1": 3.78, "-2": 4.97, "-3": 6.6}, "formation_energy_with_fermi_level_in_mid_gap_eV": 2.99, "growth_for_these_energies": {"favours_the_defect": "most", "chemical_potentials_from_elements_at_0_K_eV": {"Ni": -0.71, "W": -2.04}, "in_equilibrium_with": ["solid NiS₂ from the Materials Project"]}, "unpaired_electrons": {"+1": 1, "0": null, "-1": 1, "-2": null}, "capture_of_a_carrier": {"check_of_the_relaxation_energy": {"method": "r²SCAN+rVV10 in VASP, on its own structures, corrected for each cell's size", "in_the_first_supercell_at_one_k_point_eV": 0.07, "in_114_atoms_with_four_k_points_eV": 0.03}, "charge_before": 0, "captures": "electron", "zero_phonon_line_eV": 0.93, "relaxation_energy_eV": 0.07, "mean_phonon_energy_meV": null, "huang_rhys_factor": null, "classical_barrier_to_nonradiative_capture_eV": null, "emission_peak_if_radiative_eV": 0.86, "emission_width_at_300_K_eV": 0.14}}, "bader_charges": {"method": "Bader's partition of r²SCAN+rVV10's density in our DFT code, on VASP's structures and spins, in units of e. They are usually much smaller than formal charges.", "by_the_cell's_charge": {"+1": {"guest": 0.57, "atom_that_it_replaces": 1.46, "nearest_neighbours": [{"element": "S", "count": 5, "mean_charge": -0.6, "in_the_perfect_crystal": -0.73}]}, "0": {"guest": 0.57, "atom_that_it_replaces": 1.46, "nearest_neighbours": [{"element": "S", "count": 5, "mean_charge": -0.63, "in_the_perfect_crystal": -0.73}]}, "−1": {"guest": 0.56, "atom_that_it_replaces": 1.46, "nearest_neighbours": [{"element": "S", "count": 5, "mean_charge": -0.66, "in_the_perfect_crystal": -0.73}]}, "−2": {"guest": 0.56, "atom_that_it_replaces": 1.46, "nearest_neighbours": [{"element": "S", "count": 4, "mean_charge": -0.67, "in_the_perfect_crystal": -0.73}]}}}, "second_code": {"method": "Our DFT code repeated the stable states in r²SCAN+rVV10 as single points on VASP's structures and spins, with its own PAW files and its own energies of the elements. It then searched each for a lower electronic state, with the spin free and the atoms held. The structures, the band edges, any change in a larger supercell and any hydrogen-like estimate are taken from the first calculation, so those aren't checked.", "levels_above_valence_band": {"(+1/0)": {"VASP_eV": 0.07, "dft_eV": 0.07, "difference_as_percent_of_the_gap": -0.1}, "(0/−1)": {"VASP_eV": 0.65, "dft_eV": 0.64, "difference_as_percent_of_the_gap": -0.9}, "(−1/−2)": {"VASP_eV": 1.2, "dft_eV": 1.18, "difference_as_percent_of_the_gap": -0.8}}, "formation_energy_from_the_elements_in_mid_gap": {"VASP_eV": 4.32, "dft_eV": 4.31, "difference_as_percent": 0.0}, "search_by_charge": {"+1": "It found no state more than 0.05 eV lower.", "0": "It found no state more than 0.05 eV lower.", "−1": "It found no state more than 0.05 eV lower.", "−2": "It found no state more than 0.05 eV lower."}}, "g0w0": {"method": "Our DFT code ran G₀W₀ from r²SCAN, without spin–orbit coupling, on the host's own cell, with a k-mesh of 5×5×2, and on the defect's closed shells, with the supercell's 54 sites and one k-point. A closed shell's quasiparticle gives the level with the atoms held, and our own code corrects that for the cell's size, taking its charge as a point. It also adds the change that treating the layers as dielectric slabs makes to r²SCAN+rVV10's level in that cell. VASP's energy of the relaxation that follows is added where an electron leaves, and subtracted where one arrives. A level that takes several electrons at once is the mean of its steps. These levels weren't converged in the cell's size or checked against measurements, and a d or f level can depend strongly on the functional from which G₀W₀ starts.", "host's_gap_eV": 1.58, "levels": {"(+1/0)": {"r²SCAN+rVV10's_level_as_percent_of_HSE06's_gap": 4, "doubt": "Our DFT code warned of this quasiparticle, or it mixes several of r²SCAN's orbitals.", "G₀W₀'s_level_above_its_valence_band_eV": 0.07, "as_percent_of_its_gap": 4, "steps": [{"from_charge": 0, "to_charge": 1, "G₀W₀'s_level_with_the_atoms_held_eV": 0.05, "r²SCAN+rVV10's_relaxation_energy_eV": 0.05, "change_in_a_larger_supercell_eV": -0.04}]}, "(0/−1)": {"r²SCAN+rVV10's_level_as_percent_of_HSE06's_gap": 41, "G₀W₀'s_level_above_its_valence_band_eV": 0.59, "as_percent_of_its_gap": 37, "steps": [{"from_charge": 0, "to_charge": -1, "G₀W₀'s_level_with_the_atoms_held_eV": 0.65, "r²SCAN+rVV10's_relaxation_energy_eV": 0.07, "change_in_a_larger_supercell_eV": 0.01}]}, "(−1/−2)": {"r²SCAN+rVV10's_level_as_percent_of_HSE06's_gap": 76, "doubt": "Our DFT code warned of this quasiparticle, or it mixes several of r²SCAN's orbitals.", "G₀W₀'s_level_above_its_valence_band_eV": 1.36, "as_percent_of_its_gap": 86, "steps": [{"from_charge": -2, "to_charge": -1, "G₀W₀'s_level_with_the_atoms_held_eV": 1.29, "r²SCAN+rVV10's_relaxation_energy_eV": 0.08, "change_in_a_larger_supercell_eV": -0.01}]}}}}, "HSE06": {"method": {"name": "HSE06 supercell at one k-point, with the atoms relaxed from where r²SCAN+rVV10 left them after a search in PBEsol, and also from where the other hybrid did, and corrected for its size, with r²SCAN+rVV10's changes of energy in a larger supercell of 114 atoms at four k-points", "program": "Our DFT code, after the semilocal runs in VASP 6.6.1, with our own scripts for the search, the relaxations and the size correction", "known_error": "As it's run here, against 45 measured levels of 3d metals on a site (19 in Si or Ge), this method was 0.18 eV off on average, or 16% of the gap (101% at worst), where guessing mid-gap is 24% off. Any that it didn't find in the gap (7) count as at its edge. That missed our pass mark, since it often mistook the change from one guest to another. As it's run here, 30 levels of 3d metals were 0.18 eV from measured ones on average, or 21% of their mean depth. Any that it didn't find in the gap (5) count as at its edge. The tests of the method as it's run here weren't blind: the calculation, and our rules for which values count, were refined after results on those cases had been seen, though nothing was fitted to them."}, "values": {"host_band_gap_eV": 1.59, "stable_charges": [0, -1, -2, -3], "transition_levels": [{"charges": "0/-1", "above_valence_band_eV": 0.5, "below_conduction_band_eV": 1.09}, {"charges": "-1/-2", "above_valence_band_eV": 1.07, "below_conduction_band_eV": 0.52}, {"charges": "-2/-3", "above_valence_band_eV": 1.44, "below_conduction_band_eV": 0.15}]}}, "DD-RSH-CAM": {"method": {"name": "DD-RSH-CAM supercell at one k-point, with the atoms relaxed from where r²SCAN+rVV10 left them after a search in PBEsol, and also from where the other hybrid did, and corrected for its size, with r²SCAN+rVV10's changes of energy in a larger supercell of 114 atoms at four k-points", "program": "Our DFT code, after the semilocal runs in VASP 6.6.1, with our own scripts for the search, the relaxations and the size correction", "known_error": "As it's run here, against 42 measured levels of 3d metals on a site (19 in Si or Ge), this method was 0.23 eV off on average, or 19% of the gap (89% at worst), where guessing mid-gap is 24% off. Any that it didn't find in the gap (7) count as at its edge. That missed our pass mark, since it often mistook the change from one guest to another. It gave no value for 3 more. As it's run here, 27 levels of 3d metals were 0.44 eV from measured ones on average, or 51% of their mean depth. We count that as a miss. Any that it didn't find in the gap (7) count as at its edge. It gave no value for 3 more, which may be the harder ones. The tests of the method as it's run here weren't blind: the calculation, and our rules for which values count, were refined after results on those cases had been seen, though nothing was fitted to them."}, "values": {"host_band_gap_eV": 1.62, "stable_charges": [0, -1, -2, -3], "transition_levels": [{"charges": "0/-1", "above_valence_band_eV": 0.4, "below_conduction_band_eV": 1.22}, {"charges": "-1/-2", "above_valence_band_eV": 0.95, "below_conduction_band_eV": 0.66}, {"charges": "-2/-3", "above_valence_band_eV": 1.41, "below_conduction_band_eV": 0.21}], "capture_of_a_carrier": {"charge_before": -2, "captures": "hole", "zero_phonon_line_eV": 0.95, "relaxation_energy_eV": 0.03, "mean_phonon_energy_meV": null, "huang_rhys_factor": null, "classical_barrier_to_nonradiative_capture_eV": null, "emission_peak_if_radiative_eV": 0.93, "emission_width_at_300_K_eV": 0.09}}}}, "agreement": "The functionals r²SCAN+rVV10, HSE06 and DD-RSH-CAM agree that this defect can turn negative (an acceptor level), but not on whether it can also turn positive (a donor level): in r²SCAN+rVV10 it is stable at a charge of +1, 0, −1 and −2; in HSE06 and DD-RSH-CAM at 0, −1, −2 and −3. A level counts here however deep it is, and needn't dope the crystal. Of the levels that can be compared, (−1/−2) differs most: r²SCAN+rVV10, HSE06 and DD-RSH-CAM put it 76%, 67% and 59% of the way up their gaps, and differ by 17% of the gap. These results aren't independent: the hybrids start from r²SCAN+rVV10's structures and spins, or from each other's, and try no other charge, and r²SCAN+rVV10 takes HSE06's band edges. At a charge of −1 the two hybrids ended in different structures. Each tried the other's only where its notes say so, and no value of r²SCAN+rVV10's comes from either. At a charge of 0 their spins differ, with a net moment of 0 μB in r²SCAN+rVV10, 0 μB in HSE06 and 2 μB in DD-RSH-CAM. At a charge of −1 their spins differ, with a net moment of 1 μB in r²SCAN+rVV10, 5 μB in HSE06 and 3 μB in DD-RSH-CAM. At a charge of −2 their spins differ, with a net moment of 0 μB in r²SCAN+rVV10, 0 μB in HSE06 and 2 μB in DD-RSH-CAM. At a charge of −3 their spins differ, with a net moment of 1 μB in r²SCAN+rVV10, 3 μB in HSE06 and 3 μB in DD-RSH-CAM.", "formation_energy_from_the_elements_in_mid_gap": {"about": "The guest comes from its element at 0 K, and any atom that it replaces returns to its own, so no compound limits their chemical potentials. The Fermi level is in the middle of HSE06's gap, and each method has its own lowest charge there. The elements have r²SCAN's structures and magnetic orders in each method, but for weak moments and moves worth under 0.05 eV, and any change that r²SCAN found in a larger supercell is added in each. Unless it's noted otherwise, the r²SCAN and rev-vdW-DF2 values are VASP's, shifted by our DFT code's difference from it on single points in r²SCAN. The HSE06 value comes from the same code and supercells as its levels, with no dispersion forces. The rev-vdW-DF2 value comes from single points in VASP on r²SCAN's structures and spins, at each charge within 0.5 eV of the lowest in r²SCAN. HSE06's and rev-vdW-DF2's formation energies haven't been checked against measurements. HSE06's value rests on elemental Ni and W, and a hybrid is poorly suited to a magnetic metal.", "r²SCAN+rVV10": {"program": "VASP, shifted towards our DFT code", "charge": -1, "energy_eV": 4.31}, "HSE06": {"program": "our DFT code", "charge": -1, "energy_eV": 4.38, "by_charge_with_fermi_level_at_valence_band_top_eV": {"0": 4.67, "−1": 5.17, "−2": 6.24, "−3": 7.68}}, "rev-vdW-DF2": {"program": "VASP, shifted towards our DFT code", "charge": -1, "energy_eV": 4.23}, "agreement": {"on_the_sign": "they agree", "spread_eV": 0.15, "spread_as_percent_of_the_mean_size": 3}}, "explaining_quantities": {"about": "These are for the first supercell, and the charges that came out stable, except those whose energy is only an estimate. Each functional relaxes from the last one's structure, and stops once it's predicted to gain under 8 meV more (16 in r²SCAN, after its first step), so distances may be a few hundredths of an Å off its own minimum, or still the last one's. One k-point can split bonds that should be equal, by as much as 6% for a soft centre in a narrow gap, and so a splitting of that size doesn't show a real distortion. A guest's move off its site may be false too. Orbitals are Kohn–Sham ones at the supercell's one k-point, which misses the band edges, and count from that functional's own valence-band top with no correction for the cell's charge, so they aren't transition levels. The nearest atoms needn't all be bonded.", "host_band_edges_on_r²SCAN+rVV10's_structure_with_the_mean_potentials_aligned": {"r²SCAN+rVV10": {"valence_band_top_eV": 0.0, "conduction_band_bottom_eV": 1.15}, "HSE06": {"valence_band_top_eV": -0.25, "conduction_band_bottom_eV": 1.33}}, "host_static_permittivity_in_r²SCAN_principal_values": [5.4, 13.3, 13.3], "r²SCAN+rVV10": {"moments_and_shares": "within VASP's atomic spheres", "nearest_atoms_of_the_replaced_atom_Å": {"S": [2.4, 2.4, 2.41, 2.41, 2.41, 2.41]}, "by_charge": {"+1": {"no_atom_moved_in_this_functional": true, "nearest_atoms_Å": {"S": [2.2, 2.21, 2.23, 2.25, 2.41], "W": [2.8]}, "guest_off_its_site_Å": 0.53, "largest_move_of_a_host_atom_Å": 0.28, "the_cell's_moment_μB": 1, "moment_on_the_guest_μB": 0.07, "highest_filled_orbital": {"eV": -0.4, "percent_on_the_guest": 3}, "lowest_empty_orbital": {"eV": -0.16, "percent_on_the_guest": 9}}, "0": {"is_settled": false, "no_atom_moved_in_this_functional": true, "nearest_atoms_Å": {"S": [2.21, 2.21, 2.21, 2.23, 2.42], "W": [2.75]}, "guest_off_its_site_Å": 0.58, "largest_move_of_a_host_atom_Å": 0.32, "the_cell's_moment_μB": 0, "highest_filled_orbital": {"eV": -0.1, "percent_on_the_guest": 8}, "lowest_empty_orbital": {"eV": 0.3, "percent_on_the_guest": 10}}, "-1": {"no_atom_moved_in_this_functional": true, "nearest_atoms_Å": {"S": [2.19, 2.2, 2.21, 2.22, 2.42], "W": [2.75]}, "guest_off_its_site_Å": 0.6, "largest_move_of_a_host_atom_Å": 0.35, "the_cell's_moment_μB": 1, "moment_on_the_guest_μB": 0.08, "highest_filled_orbital": {"eV": 0.44, "percent_on_the_guest": 8}, "lowest_empty_orbital": {"eV": 0.74, "percent_on_the_guest": 10}}, "-2": {"is_settled": false, "no_atom_moved_in_this_functional": true, "nearest_atoms_Å": {"S": [2.19, 2.19, 2.21, 2.21], "W": [2.72, 2.74]}, "guest_off_its_site_Å": 0.62, "largest_move_of_a_host_atom_Å": 0.14, "the_cell's_moment_μB": 0, "highest_filled_orbital": {"eV": 0.89, "percent_on_the_guest": 9}, "lowest_empty_orbital": {"eV": 1.23, "percent_on_the_guest": 21}}}}, "HSE06": {"moments_and_shares": "Hirshfeld's and Voronoi's, in our DFT code", "nearest_atoms_of_the_replaced_atom_Å": {"S": [2.39, 2.39, 2.4, 2.4, 2.4, 2.4]}, "by_charge": {"0": {"nearest_atoms_Å": {"S": [2.19, 2.21, 2.21, 2.23, 2.44], "W": [2.79]}, "guest_off_its_site_Å": 0.56, "largest_move_of_a_host_atom_Å": 0.29, "the_cell's_moment_μB": 0, "highest_filled_orbital": {"eV": -0.27, "percent_on_the_guest": 4}, "lowest_empty_orbital": {"eV": 0.66, "percent_on_the_guest": 8}}, "-1": {"nearest_atoms_Å": {"S": [2.37, 2.38, 2.38, 2.39, 2.39, 2.39]}, "guest_off_its_site_Å": 0.04, "largest_move_of_a_host_atom_Å": 0.04, "the_cell's_moment_μB": 5, "moment_on_the_guest_μB": 1.54, "highest_filled_orbital": {"eV": 0.35, "percent_on_the_guest": 5}, "lowest_empty_orbital": {"eV": 1.19, "percent_on_the_guest": 10}}, "-2": {"nearest_atoms_Å": {"S": [2.18, 2.18, 2.2, 2.2, 2.74], "W": [2.73]}, "guest_off_its_site_Å": 0.6, "largest_move_of_a_host_atom_Å": 0.13, "the_cell's_moment_μB": 0, "highest_filled_orbital": {"eV": 0.88, "percent_on_the_guest": 6}, "lowest_empty_orbital": {"eV": 1.69, "percent_on_the_guest": 14}}, "-3": {"nearest_atoms_Å": {"S": [2.27, 2.28, 2.33, 2.34, 2.46], "W": [2.78]}, "guest_off_its_site_Å": 0.52, "largest_move_of_a_host_atom_Å": 0.24, "the_cell's_moment_μB": 3, "moment_on_the_guest_μB": 1.33, "highest_filled_orbital": {"eV": 1.27, "percent_on_the_guest": 6}, "lowest_empty_orbital": {"eV": 1.8, "percent_on_the_guest": 0}}}}, "DD-RSH-CAM": {"moments_and_shares": "Hirshfeld's and Voronoi's, in our DFT code", "nearest_atoms_of_the_replaced_atom_Å": {"S": [2.39, 2.39, 2.4, 2.4, 2.4, 2.4]}, "by_charge": {"0": {"nearest_atoms_Å": {"S": [2.33, 2.33, 2.37, 2.45, 2.52, 2.84]}, "guest_off_its_site_Å": 0.28, "largest_move_of_a_host_atom_Å": 0.19, "the_cell's_moment_μB": 2, "moment_on_the_guest_μB": 1.66, "highest_filled_orbital": {"eV": -0.33, "percent_on_the_guest": 2}, "lowest_empty_orbital": {"eV": 0.49, "percent_on_the_guest": 4}}, "-1": {"nearest_atoms_Å": {"S": [2.33, 2.33, 2.4, 2.44, 2.44, 2.93]}, "guest_off_its_site_Å": 0.34, "largest_move_of_a_host_atom_Å": 0.2, "the_cell's_moment_μB": 3, "moment_on_the_guest_μB": 1.67, "highest_filled_orbital": {"eV": 0.19, "percent_on_the_guest": 3}, "lowest_empty_orbital": {"eV": 1.05, "percent_on_the_guest": 4}}, "-2": {"nearest_atoms_Å": {"S": [2.33, 2.35, 2.41, 2.42, 2.44, 2.85]}, "guest_off_its_site_Å": 0.28, "largest_move_of_a_host_atom_Å": 0.17, "the_cell's_moment_μB": 2, "moment_on_the_guest_μB": 1.66, "highest_filled_orbital": {"eV": 0.69, "percent_on_the_guest": 3}, "lowest_empty_orbital": {"eV": 1.54, "percent_on_the_guest": 3}}, "-3": {"nearest_atoms_Å": {"S": [2.33, 2.33, 2.4, 2.41, 2.45, 2.86]}, "guest_off_its_site_Å": 0.32, "largest_move_of_a_host_atom_Å": 0.15, "the_cell's_moment_μB": 3, "moment_on_the_guest_μB": 1.69, "highest_filled_orbital": {"eV": 1.21, "percent_on_the_guest": 3}, "lowest_empty_orbital": {"eV": 1.86, "percent_on_the_guest": 2}}}}}, "structure": {"host": {"relaxed_in": "r²SCAN+rVV10", "relaxed_by": "our DFT code", "cell": {"a": 3.17, "c": 12.494}, "sites": [["W", "2c", "1/3", "2/3", 0.25], ["S", "4f", "1/3", "2/3", 0.6249]], "starting_structure": "a measured one from the Crystallography Open Database"}, "defect_in_r²SCAN+rVV10": {"supercell_vectors_Å": [[9.511, 0.0, 0.0], [4.756, 8.237, 0.0], [0.0, 0.0, 12.494]], "the_16_nearest_atoms_from_the_guest_by_charge_Å": {"+1": [["S", -1.67, -0.46, -1.36], ["S", 1.61, -0.55, -1.41], ["S", -1.51, -0.32, 1.61], ["S", 1.46, -0.43, 1.65], ["S", -0.1, 2.15, -1.1], ["W", 1.56, -2.32, 0.18], ["W", -1.68, -2.28, 0.2], ["W", 3.11, 0.45, 0.21], ["S", -0.11, 2.51, 1.97], ["W", -3.28, 0.5, 0.22], ["S", -0.08, -3.22, -1.35], ["W", 1.45, 3.24, 0.33], ["S", -0.08, -3.16, 1.76], ["W", -1.69, 3.25, 0.35], ["S", 3.03, 2.3, -1.28], ["S", -3.24, 2.33, -1.29]], "0, not settled": [["S", -1.53, -0.25, 1.58], ["S", 1.6, -0.51, -1.43], ["S", -1.7, -0.4, -1.36], ["S", 1.45, -0.4, 1.65], ["S", -0.14, 2.16, -1.08], ["W", 1.55, -2.27, 0.17], ["W", -1.72, -2.22, 0.19], ["W", 3.08, 0.5, 0.2], ["S", -0.14, 2.53, 1.95], ["W", -3.31, 0.58, 0.22], ["S", -0.11, -3.16, -1.35], ["S", -0.1, -3.09, 1.74], ["W", 1.41, 3.28, 0.33], ["W", -1.74, 3.27, 0.33], ["S", 3.0, 2.36, -1.29], ["S", 3.04, 2.33, 1.8]], "-1": [["S", -1.68, -0.37, -1.37], ["S", -1.51, -0.24, 1.58], ["S", 1.65, -0.44, -1.4], ["S", 1.49, -0.31, 1.61], ["S", -0.05, 2.17, -1.07], ["W", 1.62, -2.22, 0.17], ["W", -1.68, -2.2, 0.18], ["S", -0.06, 2.53, 1.94], ["W", 3.19, 0.56, 0.2], ["W", -3.28, 0.61, 0.21], ["S", -0.04, -3.1, -1.35], ["S", -0.03, -3.05, 1.74], ["W", 1.52, 3.32, 0.31], ["W", -1.66, 3.31, 0.32], ["S", 3.09, 2.41, -1.3], ["S", -3.2, 2.43, -1.31]], "-2, not settled": [["S", -1.61, -0.29, 1.44], ["S", -1.55, -0.25, -1.52], ["S", 1.63, -0.32, 1.45], ["S", 1.58, -0.28, -1.52], ["W", -1.64, -2.16, -0.06], ["W", 1.67, -2.17, -0.06], ["S", -0.04, 2.38, 1.38], ["S", -0.04, 2.51, -1.69], ["W", 3.25, 0.62, -0.07], ["W", -3.26, 0.64, -0.07], ["S", 0.0, -3.04, 1.48], ["S", 0.0, -3.02, -1.61], ["W", 1.58, 3.34, -0.11], ["W", -1.61, 3.4, -0.11], ["S", 3.16, 2.46, 1.47], ["S", -3.17, 2.48, 1.47]]}}}, "notes": {"on all the methods": ["Charges from +2 to −4 were calculated, in a supercell of 54 atoms whose images lie 9.5 Å apart. There, at one mean-value k-point, away from Γ, VASP relaxed 112 defect structures with PBEsol, and then, with r²SCAN+rVV10, the best at each charge that the defect held. A relaxation stops, often at its first step in the second functional, once it is predicted to gain under 4 meV more in the first or 8 meV in the second (16 after its first step), and that gain is counted. One that runs out of steps may have up to 50 meV left. The size correction (after Kumagai and Oba) uses a static permittivity of 5.4 to 13.3 by axis. That correction takes the crystal as uniform, and served for the search's comparisons of sites, structures and spins in PBEsol and r²SCAN+rVV10, and for relaxation energies. For the formation energies and levels it was then replaced, in each functional and supercell, by a like correction for a Gaussian charge in a stack of dielectric slabs, one for each layer, with 0.8 Å of vacuum between them and the same overall permittivities. That includes a dipole across the nearest gap between layers, whose size was matched to the far atoms' potentials. None of the tests against measurements used the slabs. Of the structures in PBEsol, 60 began from random distortions, at charges of +1, 0, −1, −2 and −3. Where PBEsol left other forms near the best there, the lowest few were relaxed in r²SCAN+rVV10 too. Last, six in PBEsol began from the best structure of a nearby charge. That stage found no clearly lower state that is counted. Since the first supercell's size can decide between close structures, four more of them, at charges of 0, −1 and −2, were relaxed in r²SCAN+rVV10 in a larger one too. No clearly lower state came of that.", "Only the nearest neighbours are listed, so longer bonds may be left out.", "Every value leaves out spin–orbit coupling, which in r²SCAN+rVV10 narrows the host's gap by 0.05 eV (4%).", "The host was relaxed with its symmetry kept. On a coarser k-mesh that both codes took, VASP's gap with the supercell's PAW files differs from our DFT code's in HSE06 by +0.033 eV (+2.1%), and in DD-RSH-CAM by +0.042 eV (+2.6%). The conduction-band bottom is set by our DFT code's gap, so depths below it from VASP's cells would change by as much against VASP's own.", "DD-RSH-CAM's share of exact exchange comes from the electronic permittivity in r²SCAN, and wasn't made self-consistent. Fitted to the screening in the random-phase approximation on r²SCAN's bands, its inverse range is 1.40 Å⁻¹.", "The search can still miss a lower structure. In 91 settled defects of a random sample, twelve further random starting structures at each charge that they held lowered the least energy at some Fermi level by over 0.1 eV in 11, in r²SCAN's first supercell. The median of those falls was 0.4 eV (17% of the gap), and the largest 1.9 eV. Counting unstable charges too, 27 of 424 states fell by over 0.1 eV. This record's values include no such further random structures.", "To scale any error here, 0.1 eV is 6.3% of this crystal's gap in HSE06. The tests and other runs of ours that the methods' notes cite mostly used earlier builds of the programs."], "on r²SCAN+rVV10": ["Aligned by the mean electrostatic potential, HSE06's valence-band top lies 0.25 eV below r²SCAN+rVV10's, and its conduction-band bottom 0.19 eV above r²SCAN+rVV10's, whose gap is 1.15 eV with the supercell's settings. Unless it is said below, a deep level stays put while those edges move, so its depth changes by that edge's shift.", "With r²SCAN+rVV10, VASP also relaxed the states that are stable or nearly so in a larger supercell, of 114 atoms whose images lie 13.8 Å apart, and corrected them likewise. That changed their energies by +0.20 eV at +1, +0.16 eV at 0, +0.17 eV at −1, +0.16 eV at −2 and +0.01 eV at −3. In that cell they and the perfect crystal were last relaxed with four k-points in place of one, which by itself changed their energies by up to 0.04 eV. The results include those changes, while the structures and the relaxation that follows a capture are the first cell's. Any other charge takes the change of the nearest one that was repeated. Counting from the valence-band top, the first cell alone gave (+1/0) at 0.10 eV; (0/−1) at 0.64 eV; (−1/−2) at 1.21 eV. A still larger cell might move the formation energy by up to as much again, either way.", "Where one more hole or electron leaves the structure and the other spins much as they were, the number of such carriers that are taken to move with their band edge grows by at most one, and beyond the stable charges it doesn't fall. ", "At a charge of −2, it has 4 S at 2.20 Å, where W had 6 S at 2.41 Å (of which 2 S are now 2.75 to 3.02 Å away), and lies 0.6 Å off the site. At a charge of −1, with one unpaired electron and 66% of the atoms' spin on three W, it has 5 S at 2.19 to 2.42 Å, where W had 6 S at 2.41 Å (of which 1 S is now 3.19 Å away), and lies 0.6 Å off the site. At a charge of 0, it has 5 S at 2.21 to 2.42 Å, where W had 6 S at 2.41 Å (of which 1 S is now 3.20 Å away), and lies 0.6 Å off the site. At a charge of +1, with one unpaired electron and 59% of the atoms' spin on two W, it has 5 S at 2.20 to 2.41 Å, where W had 6 S at 2.41 Å (of which 1 S is now 3.19 Å away), and lies 0.5 Å off the site.", "At a charge of 0 the defect can capture an electron from the conduction-band bottom, which frees 0.93 eV. The atoms then move, by 1.6 amu^½ Å in mass-weighted distance, and give 0.07 eV to phonons, so the emission peaks at 0.86 eV. They relax too little within the cell for the phonons' energy to be told from noise, but by a classical estimate the band is 0.14 eV wide at half its height at 300 K. As it came, that energy is 26 meV, for a Huang–Rhys factor of 2.7, which is only for information. The two states' parabolas cross 2.6 eV up, which is the classical barrier to capture without light. Any error in HSE06's gap passes into these energies. This isn't the light of a transition within Ni's own d or f shells, which wasn't calculated. With so little relaxation the barrier can't be told from noise either. In our tests of an earlier version of this method in GaN, emission peaks were 0.15 to 0.9 eV too low, or 4 to 26% of its gap.", "Each layer's mean position in its plane was held, since in a supercell one defect can make whole layers slide, as it couldn't in a large crystal. Where Ni has a partly filled d or f shell, its levels are less sure, since r²SCAN misplaces such a shell. The spin isn't settled, since in the first supercell, with two unpaired electrons the charge of 0 lies only about 0.04 eV higher than with none; and with two unpaired electrons the charge of −2 lies only about 0.08 eV higher than with none. No sure result came of the search for a distortion that traps a hole at a charge of −2, so a lower state at a charge of −1 may have been missed.", "These further numbers aren't settled. At a charge of −1 the search for a trapped hole found one that is bound by 0.95 eV, but only 16% of it lies on its leading atom. The distortion that traps the hole costs 0.08 eV, so that its light would peak at 0.55 eV.", "With the Fermi level at the valence-band top, the formation energy is 9.17 eV at a charge of −4. By these runs that charge is never stable, and in a larger cell the defect may not keep it.", "At a charge of +2, where it isn't stable, the last carriers may be the band's own, which only so small a cell holds near the defect. The level (+1/0) lies inside r²SCAN's own valence band, and would leave the gap if it moved with that edge to HSE06's. The level (+1/0) lies so near the valence-band top that the charge +1 may not be stable.", "The chemical potentials rest on energies at 0 K in r²SCAN+rVV10, by our DFT code, of the elements, the host and any competing phases, each relaxed within its symmetry and searched for lower magnetic states in small cells. Those phases were picked from lists of known and predicted crystals by earlier calculations and learned potentials' estimates, so one may have been missed. Unmeasured cells that seem to be only the host with a little of the guest weren't counted.", "The formation energy depends only on the difference between the two chemical potentials, and other pairs may give the same."], "on HSE06": ["Our DFT code then relaxed the perfect cell and 19 of the defect's structures in HSE06, on the same lattice but without dispersion forces. The perfect cell's atoms moved by up to 0.01 Å, which gained 0.04 eV, and the defect's structures were given the same moves beforehand. The valence-band top and the gap of 1.59 eV are HSE06's by our DFT code for the crystal's own cell, whose atoms were relaxed likewise, but on a k-mesh and with its symmetry kept. That widened the gap by 0.01 eV.", "At each structure's end our DFT code searched for a lower electronic state, with the net spin free. The atoms were held in that search, so it can miss a state that is lower only once they have moved. At a charge of +2 it found a state 0.07 eV lower, with a net moment of 0.0 μB, which isn't counted, since a carrier is in a band or a wide orbital there, which gains too much by exchange with itself in so small a cell. At a charge of 0 the state that counts is that search's, with opposed moments and no net spin, and lies 0.03 eV below the state with two unpaired electrons from which the search began, which is part of its gain on relaxing. At a charge of −4 the state that counts is that search's, with opposed moments and no net spin, and lies 0.25 eV below the state with no net spin from which the search began, which is part of its gain on relaxing.", "At a charge of +1 the defect was also relaxed from the structure and spin that it has in DD-RSH-CAM, which gave no clearly lower state that it holds tightly. At a charge of 0 the defect was also relaxed from the structure and spin that it has in DD-RSH-CAM, which gave no clearly lower state that it holds tightly. At a charge of −1 the defect was also relaxed from the structure and spin that it has in DD-RSH-CAM, which gave no clearly lower state that it holds tightly. At a charge of −2 the defect was also relaxed from the structure and spin that it has in DD-RSH-CAM, which gave no clearly lower state that it holds tightly. At a charge of −3 the defect was also relaxed from the structure and spin that it has in DD-RSH-CAM, which gave no clearly lower state that it holds tightly.", "With r²SCAN+rVV10, VASP also relaxed the states that are stable or nearly so in a larger supercell, of 114 atoms whose images lie 13.8 Å apart, and corrected them likewise. That changed their energies by +0.20 eV at +1, +0.16 eV at 0, +0.17 eV at −1, +0.16 eV at −2 and +0.01 eV at −3. In that cell they and the perfect crystal were last relaxed with four k-points in place of one, which by itself changed their energies by up to 0.04 eV. HSE06 wasn't run in that cell, and its energies at those charges are given the same changes. Any other charge takes the change of the nearest one that was repeated.", "As the Fermi level rises through the gap, the defect's charge goes from 0 to −1, then −2, then −3. (0/−1) lies 0.50 eV above the valence-band top and 1.09 eV below the conduction-band bottom. (−1/−2) lies 1.07 eV above the valence-band top and 0.52 eV below the conduction-band bottom. (−2/−3) lies 1.44 eV above the valence-band top and 0.15 eV below the conduction-band bottom. No positive state was found to be stable in the gap (though the crossing (+1/0) lies only 0.08 eV inside the valence band).", "Counting from the valence-band top, the study from r²SCAN+rVV10's energies, in HSE06's gap of 1.58 eV on r²SCAN's structure, has (+1/0) at 0.07 eV; (0/−1) at 0.65 eV; (−1/−2) at 1.20 eV.", "At a charge of −2, it has 4 S at 2.19 Å, where W had 6 S at 2.40 Å (of which 2 S are now 2.74 to 3.01 Å away), and lies 0.6 Å off the site. At a charge of −1, with five unpaired electrons and 31% of the atoms' spin on one Ni, it has 6 S at 2.38 Å, where W had 6 S at 2.40 Å. At a charge of −3, with three unpaired electrons and 44% of the atoms' spin on one Ni, it has 5 S at 2.27 to 2.46 Å, where W had 6 S at 2.40 Å (of which 1 S is now 3.12 Å away), and lies 0.5 Å off the site. At a charge of 0, it has 5 S at 2.19 to 2.44 Å, where W had 6 S at 2.40 Å (of which 1 S is now 3.18 Å away), and lies 0.6 Å off the site.", "The defect's own relaxation in HSE06 gained 0.02 eV at +2, 0.02 eV at +1, 0.04 eV at 0, 0.01 eV at −1, 0.01 eV at −2, 0.06 eV at −3 and 0.30 eV at −4.", "Each layer's mean position in its plane was held, since in a supercell one defect can make whole layers slide, as it couldn't in a large crystal. Where Ni has a partly filled d or f shell, its levels are less sure, since its starting structures and spins come from semilocal functionals, and a hybrid too can misplace such a shell. That near the conduction-band bottom, and at so high a charge, (−2/−3) may not lie in the gap at all, given the error of the correction for the cell's size. No sure result came of the search for a distortion that traps a hole at a charge of −2, so a lower state at a charge of −1 may have been missed."], "on DD-RSH-CAM": ["Our DFT code then relaxed the perfect cell and 19 of the defect's structures in DD-RSH-CAM, on the same lattice but without dispersion forces. The perfect cell's atoms moved by up to 0.01 Å, which gained 0.03 eV, and the defect's structures were given the same moves beforehand. The valence-band top and the gap of 1.62 eV are DD-RSH-CAM's by our DFT code for the crystal's own cell, whose atoms were relaxed likewise, but on a k-mesh and with its symmetry kept. That widened the gap by 0.01 eV. DD-RSH-CAM's share of exact exchange falls from 100% at short range to 9% at long range, which is the inverse of the crystal's electronic permittivity, and is half way between at 0.3 Å. Where a band edge is made of d levels whose shell isn't full, DD-RSH-CAM's gap can be far too wide: by 1 to 3 eV in the monoxides from MnO to NiO (Liu et al., 2020, J. Phys.: Condens. Matter 32, 015502). In our tests it is 0.7 eV too wide in TiO₂, whose shell is empty, and in LiCoO₂, whose cobalt has no moment, it is 6.5 eV where HSE06 gives 4.2.", "At each structure's end our DFT code searched for a lower electronic state, with the net spin free. The atoms were held in that search, so it can miss a state that is lower only once they have moved. At a charge of +2 it found a state 0.51 eV lower, with a net moment of 2.0 μB, which isn't counted, since a carrier is in a band or a wide orbital there, which gains too much by exchange with itself in so small a cell. At a charge of −1 the state that counts is that search's, with three unpaired electrons, and lies 0.10 eV below the state with one unpaired electron from which the search began, which is part of its gain on relaxing. At a charge of −2 the state that counts is that search's, with two unpaired electrons, and lies 1.27 eV below the state with no net spin from which the search began, which is part of its gain on relaxing. At a charge of −3 the state that counts is that search's, with three unpaired electrons, and lies 0.04 eV below the state with one unpaired electron from which the search began, which is part of its gain on relaxing. At a charge of −4 the state that counts is that search's, with two unpaired electrons, and lies 1.38 eV below the state with no net spin from which the search began, which is part of its gain on relaxing.", "At a charge of +1 the defect was also relaxed from the structure and spin that it has in HSE06, which gave no clearly lower state that it holds tightly. At a charge of 0 the defect was also relaxed from the structure and spin that it has in HSE06, which gave no clearly lower state that it holds tightly. At a charge of −1 the defect was also relaxed from the structure and spin that it has in HSE06, which gave no clearly lower state that it holds tightly. At a charge of −2 the defect was also relaxed from the structure and spin that it has in HSE06, which gave no clearly lower state that it holds tightly. At a charge of −3 the defect was also relaxed from the structure and spin that it has in HSE06, which gave no clearly lower state that it holds tightly.", "With r²SCAN+rVV10, VASP also relaxed the states that are stable or nearly so in a larger supercell, of 114 atoms whose images lie 13.8 Å apart, and corrected them likewise. That changed their energies by +0.20 eV at +1, +0.16 eV at 0, +0.17 eV at −1, +0.16 eV at −2 and +0.01 eV at −3. In that cell they and the perfect crystal were last relaxed with four k-points in place of one, which by itself changed their energies by up to 0.04 eV. DD-RSH-CAM wasn't run in that cell, and its energies at those charges are given the same changes. Any other charge takes the change of the nearest one that was repeated.", "As the Fermi level rises through the gap, the defect's charge goes from 0 to −1, then −2, then −3. (0/−1) lies 0.40 eV above the valence-band top and 1.22 eV below the conduction-band bottom. (−1/−2) lies 0.95 eV above the valence-band top and 0.66 eV below the conduction-band bottom. (−2/−3) lies 1.41 eV above the valence-band top and 0.21 eV below the conduction-band bottom. No positive state was found to be stable in the gap (though the crossing (+1/0) lies only 0.17 eV inside the valence band).", "Counting from the valence-band top, the study from r²SCAN+rVV10's energies, in HSE06's gap of 1.6 eV, has (+1/0) at 0.07 eV; (0/−1) at 0.65 eV; (−1/−2) at 1.20 eV. That puts (+1/0) 1.51 eV, (0/−1) 0.93 eV and (−1/−2) 0.38 eV below HSE06's conduction-band bottom.", "At a charge of −2, with two unpaired electrons and 55% of the atoms' spin on one Ni, it has 5 S at 2.33 to 2.44 Å, where W had 6 S at 2.40 Å (of which 1 S is now 2.85 Å away), and lies 0.3 Å off the site. At a charge of −1, with three unpaired electrons and 47% of the atoms' spin on one Ni, it has 5 S at 2.33 to 2.44 Å, where W had 6 S at 2.40 Å (of which 1 S is now 2.93 Å away), and lies 0.3 Å off the site. At a charge of −3, with three unpaired electrons and 56% of the atoms' spin on one Ni, it has 5 S at 2.33 to 2.45 Å, where W had 6 S at 2.40 Å (of which 1 S is now 2.86 Å away), and lies 0.3 Å off the site. At a charge of 0, with two unpaired electrons and 56% of the atoms' spin on one Ni, it has 6 S at 2.33 to 2.84 Å, where W had 6 S at 2.40 Å, and lies 0.3 Å off the site.", "The defect's own relaxation in DD-RSH-CAM gained 0.05 eV at +2, 0.64 eV at +1, 0.77 eV at 0, 0.87 eV at −1, 1.33 eV at −2, 0.78 eV at −3 and 1.54 eV at −4.", "At a charge of −2 the defect can capture a hole from the valence-band top, which frees 0.95 eV. The atoms then move, by 0.9 amu^½ Å in mass-weighted distance, and give 0.03 eV to phonons, so the emission peaks at 0.93 eV. They relax too little within the cell for the phonons' energy to be told from noise, but by a classical estimate the band is 0.09 eV wide at half its height at 300 K. As it came, that energy is 27 meV, for a Huang–Rhys factor of 0.9, which is only for information. The two states' parabolas cross 8.4 eV up, which is the classical barrier to capture without light. Any error in DD-RSH-CAM's gap passes into these energies. This isn't the light of a transition within Ni's own d or f shells, which wasn't calculated. With so little relaxation the barrier can't be told from noise either. This hybrid's light, as it's calculated here, wasn't checked against measurement. This capture's relaxation rests on one k-point in the first supercell, and has no usable check on more. ", "Each layer's mean position in its plane was held, since in a supercell one defect can make whole layers slide, as it couldn't in a large crystal. Where Ni has a partly filled d or f shell, its levels are less sure, since its starting structures and spins come from semilocal functionals, and a hybrid too can misplace such a shell. That near the conduction-band bottom, and at so high a charge, (−2/−3) may not lie in the gap at all, given the error of the correction for the cell's size. No sure result came of the search for a distortion that traps a hole at a charge of −2, so a lower state at a charge of −1 may have been missed."]}, "run_times": ["HSE06 single point, with a search for lower states, in our DFT code (54 atoms): 15 s on one H200.", "HSE06 relaxation, with a search for lower states, in our DFT code (54 atoms): 11 s on one H200.", "HSE06 band edges of the host in our DFT code, 2 runs (6 atoms): 8 to 13 s each on 16 vCPUs (Intel Xeon).", "HSE06 relaxation of the host's own cell in our DFT code (6 atoms): 15 s on 8 vCPUs (AMD EPYC).", "HSE06 relaxation, with a search for lower states, in our DFT code, 19 runs (54 atoms): 437 to 3,849 s each on 8 vCPUs (AMD EPYC, Intel Xeon).", "DD-RSH-CAM single point, with a search for lower states, in our DFT code (54 atoms): 31 s on one H200.", "DD-RSH-CAM relaxation, with a search for lower states, in our DFT code (54 atoms): 13 s on one H200.", "DD-RSH-CAM band edges of the host in our DFT code, 2 runs (6 atoms): 8 to 11 s each on 16 vCPUs (Intel Xeon).", "DD-RSH-CAM relaxation of the host's own cell in our DFT code (6 atoms): 13 s on 8 vCPUs (AMD EPYC).", "DD-RSH-CAM relaxation, with a search for lower states, in our DFT code, 19 runs (54 atoms): 1,115 to 9,572 s each on 8 vCPUs (Intel Xeon).", "DD-RSH-CAM relaxation, with a search for lower states, in our DFT code (54 atoms): 94 s on one H100.", "DD-RSH-CAM single point, with a search for lower states, in our DFT code (54 atoms): 690 s on 8 vCPUs (AMD EPYC).", "HSE06 single point of a reference in our DFT code, 2 runs (1 atoms): 29 to 94 s each on 8 vCPUs (AMD EPYC, Intel Xeon).", "r²SCAN+rVV10 single point, with a search for lower states, in our DFT code, 5 runs (54 atoms): 53 to 283 s each on 8 vCPUs (AMD EPYC, Intel Xeon).", "r²SCAN+rVV10 single point of a reference in our DFT code, 2 runs (1 atoms): 5 to 9 s each on 8 vCPUs (AMD EPYC, Intel Xeon).", "G₀W₀ of the host in our DFT code (6 atoms): 14 s on 16 vCPUs (Intel Xeon).", "G₀W₀ of a doped supercell in our DFT code, 2 runs (54 atoms): 154 to 161 s each on 16 vCPUs (Intel Xeon)."]}